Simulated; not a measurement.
{"formula": "Hf2Ag", "space_group": "I4/mmm", "property": "surface energy and work function", "of": {"face": "(1 0 1)", "terminations": ["Ag, with Hf at 1.04 Å beneath it as cut", "Hf, with Hf at 1.02 Å beneath it as cut"]}, "method": {"name": "r²SCAN on a slab", "program": "dft", "known_error": "In our r²SCAN tests, work functions were 0.2 eV too low on average and up to 0.7 (37 faces of 16 crystals), and five elements' mean surface energies within 21% of measurement; compounds' are untested."}, "notes": ["The surface stress is rough: in our test on one face of a metal, it went from 0.8 to 1.9 N/m with the mesh and the thickness.", "The slab's two sides differ, so its energy and stress are their means, and any pair of numbers is in the order of the terminations.", "The slab is bare and stoichiometric. A learned potential (PET-OMat) chose its cut and starting positions, from which r²SCAN relaxed it, with its middle held. A reconstruction may have been missed, and no other thickness was tried.", "The values leave out spin–orbit coupling."], "structure": {"cell": {"a": 3.206, "c": 11.943}, "sites": [["Hf", "4e", 0, 0, 0.3353], ["Ag", "2a", 0, 0, 0]], "relaxed_in": "r²SCAN", "starting_structure": "a calculated one from the Materials Project", "slab": {"atoms": 15, "thickness_A": 15.5, "surface_cell": {"a": 3.21, "b": 6.39, "gamma": 104.5}}}, "values": {"mean_surface_energy_J_per_m2": 2.09, "work_function_eV": [3.99, 3.63], "mean_tensile_surface_stress_averaged_over_directions_N_per_m": 2.0, "outer_atoms_move_out_from_slab_middle_A": [{"Ag": -0.12}, {"Hf": -0.15}]}, "ground_state": {"method": "r²SCAN", "program": "dft", "energy_above_hull_meV_per_atom": 0, "magnetic_order": "none"}, "notes_on_the_results": {"notes": ["The cut breaks 20.2 Hf–Ag (3.00 Å), 20.2 Hf–Hf (3.05 to 3.21 Å) and 5.0 Ag–Ag (3.21 Å) bonds per nm², for the two new faces together.", "Another cut of this face gives 2.07 J/m²."]}, "run_times": {"this_property": ["The learned potential PET-OMat, first guess at the structure, which DFT may not use (3 atoms): 11 s on 4 vCPUs (AMD EPYC).", "The learned potential PET-OMat, screening and relaxations of candidate slabs, 3 runs (at most 112 atoms): from 36 s (1 face) to 60 s (13 faces) on 16 vCPUs, summing to 2.5 min.", "r²SCAN relaxation in a fixed cell, 5 runs (cell with vacuum): from 16 s (9 atoms, 144 k-points, 4 steps) to 83 s (30 atoms, 36 k-points, 6 steps) on 16 vCPUs (AMD EPYC), summing to 4.2 min.", "r²SCAN single point, 5 runs: from 31 s (3 atoms, 3,179 k-points) to 63 s (6 atoms, 1,785 k-points) on 4 vCPUs (AMD EPYC), summing to 4.0 min.", "r²SCAN single point, 5 runs: from 33 s (6 atoms, 1,683 k-points) to 93 s (15 atoms, 153 k-points, cell with vacuum) on 16 vCPUs (AMD EPYC), summing to 4.9 min.", "Together these used 3.3 vCPU-hours.", "These runs were for 5 cuts of its faces together."]}}